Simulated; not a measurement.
{"formula": "Cs2KAm2Si4O14", "space_group": "Cmmm", "property": "Bader charges", "method": {"name": "r²SCAN, with Bader's analysis of the density", "program": "our DFT code", "known_error": "In our tests on over 100 crystals, our DFT code's and VASP's mean charges of an element differed by 0.01 e in the median, and by about 0.3 e at most, in perchlorates, where our DFT code's match a calculation with all the electrons."}, "notes": ["Sites are numbered by element in the order of the structure's list, and are given only where an element's atoms differ by 0.05 e or more.", "A Bader charge is not an oxidation state: in a salt it's usually smaller, and in an alloy it also counts how the atoms share the space.", "Our own script averages the atoms' charges, and gives any maximum of the density on a bond between two like atoms of a non-metal or metalloid to those atoms.", "Electrons between the atoms, as in an electride, count as an atom's unless the density has a maximum there.", "The values leave out spin–orbit coupling.", "The remaining notes are on the crystal's structure and ground state.", "Nearly all the compounds of Am from which the hull is built are copies of like elements' compounds, so a missing competing phase is likelier than usual.", "A partly filled 5f shell has several states in r²SCAN, and a calculation can end in one that is up to 0.1 eV per atom above the lowest, with another gap and another ranking of the magnetic orders. In our tests against measurement, r²SCAN bound trivalent americium too weakly, by about 0.8 eV for each Am atom, and tetravalent by 0.4. So it can make americium divalent where it really isn't.", "r²SCAN can give a metal moments that are too large, or that the real one lacks, and can choose the wrong order."], "caution": "The crystal's structure or ground state is in some doubt; see the notes after the results.", "structure": {"cell": {"a": 8.411, "b": 11.658, "c": 7.544}, "sites": [["Cs", "4i", 0, 0.2804, 0], ["K", "2c", 0.5, 0, 0.5], ["Am", "4f", 0.25, 0.25, 0.5], ["Si", "8o", 0.1926, 0, 0.2084], ["O", "4g", 0.2491, 0, 0], ["O", "4j", 0, 0.2474, 0.5], ["O", "4k", 0, 0, 0.2103], ["O", "16r", 0.2356, 0.3849, 0.2948]], "relaxed_in": "r²SCAN", "starting_structure": "a guess, made by putting other elements into another crystal's structure, with its cell estimated from like compounds, by learned potentials and a fit to DFT's volumes"}, "values": {"mean_charges_e": {"Cs": 0.9, "K": 0.85, "Am": 2.53, "Si": 3.33, "O": -1.5}, "charges_of_unlike_sites_e": {"O1": -1.7, "O2": -1.05, "O3": -1.71, "O4": -1.52}, "mean_basin_volumes_Å3": {"Cs": 35.7, "K": 17.7, "Am": 15.3, "Si": 2.8, "O": 17.0}}, "ground_state": {"method": "r²SCAN", "program": "our DFT code", "energy_above_hull_meV_per_atom": 2, "magnetic_order": "ferromagnetic", "kind_of_order_is_decided_in_this_method": false}, "notes_on_the_results": {"notes": ["The remaining notes are on the crystal's structure and ground state.", "The ground state's moments on americium are the spins alone, without the orbital moments that spin–orbit coupling brings. The real moments on americium, and their order, may be quite different, or they may vanish.", "The magnetic order is undecided, since the lowest states are too close to rank with confidence.", "r²SCAN puts the filled 5f levels of americium too high and the empty ones too low, which can close a gap, and then makes its magnetic order unreliable. Such salts are usually insulators, so the real crystal may well have a gap.", "Spin–orbit coupling takes the ground state's density of states at the Fermi level from 0.03 to 0.00 per eV per atom."]}, "run_times": {"this_property": ["Our DFT code, r²SCAN single point with Bader charges (23 atoms, 240 k-points, spin-polarised): 2.0 min on 16 vCPUs (Intel Xeon)."]}}